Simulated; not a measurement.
{"formula": "Pr(SO4)Cl", "space_group": "P2_1/c", "property": "phonon spectrum", "method": {"name": "harmonic phonons by finite displacements in r²SCAN", "program": "Our DFT code for the forces and phonopy 4.13 for the interpolation, with our own scripts for the force constants and sums", "known_error": "In our tests of r²SCAN on insulators without moments, the highest optical frequency at Γ, without any longitudinal shift, was typically 1.3% from the measured one (91 crystals) and the entropy at 298 K 1.2% (62), with nine in ten within about 6 and 4%, but one soft polar mode was 30% too low."}, "notes": ["The force constants are from frozen waves at 8 distinct wavevectors, on a superlattice that is at least 13 Å across.", "The LO–TO splitting is from Born charges and ε∞ found by perturbation theory in our DFT code with r²SCAN.", "The optical frequencies at Γ are without the shift of the longitudinal modes.", "The sums over the modes are given whether or not the crystal survives to each temperature, and leave out anharmonicity and thermal expansion.", "The sums also lack the part of the 4f electrons that are held in the core.", "An instability between the calculated wavevectors could be missed, as could a weak one to a uniform strain.", "The Debye temperature is that of a Debye spectrum with the same mean frequency, and can lie far from the usual one, which rests on the sound waves.", "The dispersion's lines are in the reciprocal axes of the conventional cell, and run from Γ up to the wave that doubles the primitive cell. A point with * is interpolated, which is least sure for the lowest branches, and can make a real mode imaginary. At ζ = 0 the longitudinal modes have their shift for that direction.", "Wavevectors q are in the reciprocal axes of the conventional cell.", "Our tests of these vibrations against measurement had no crystal with a partly filled 4f shell in the core.", "The remaining notes are on the crystal's structure and ground state.", "Pr is calculated as trivalent, with its 4f electrons held in the core, so their moment and levels are left out. Its PAW file is pslibrary's, regenerated with an added f projector that was set by agreement with VASP.", "Pr's filled 4f level can really lie above the anions' bands, and narrow the gap greatly.", "The gap in r²SCAN is usually too narrow, unless a real 4f level lies inside it."], "structure": {"cell": {"a": 6.702, "b": 8.12, "c": 8.584, "beta": 114.07}, "sites": [["Pr", "4e", 0.1141, 0.1954, 0.2243], ["S", "4e", 0.278, 0.583, 0.0652], ["Cl", "4e", 0.2324, 0.0358, 0.9717], ["O", "4e", 0.1273, 0.6854, 0.112], ["O", "4e", 0.1768, 0.5821, 0.8726], ["O", "4e", 0.2892, 0.0877, 0.6236], ["O", "4e", 0.494, 0.6573, 0.1266]], "relaxed_in": "r²SCAN", "starting_structure": "a calculated one from the Materials Project"}, "values": {"has_imaginary_modes": false, "highest_frequency_cm-1": 1289, "optical_frequencies_at_gamma_cm-1": [58, 66, 82, 89, 90, 91, 105, 110, 116, 123, 126, 126, 127, 128, 128, 134, 144, 147, 150, 154, 162, 167, 174, 176, 177, 178, 192, 194, 197, 198, 199, 205, 210, 210, 214, 218, 219, 225, 227, 229, 233, 240, 245, 247, 255, 417, 421, 438, 448, 452, 458, 481, 493, 581, 583, 589, 594, 595, 595, 614, 617, 644, 648, 650, 658, 980, 980, 981, 992, 1041, 1042, 1057, 1078, 1127, 1129, 1150, 1151, 1187, 1188, 1209, 1224], "highest_longitudinal_frequency_at_gamma_cm-1": 1286, "frequencies_at_zone_boundary_cm-1": {"q = (0, 0, 1/2)": [44, 44, 55, 55, 69, 69, 88, 88, 104, 104, 118, 118, 121, 121, 125, 125, 134, 134, 146, 146, 158, 158, 168, 168, 171, 171, 179, 179, 186, 186, 191, 191, 199, 199, 206, 206, 211, 211, 219, 219, 232, 232, 241, 241, 242, 242, 250, 250, 419, 419, 443, 443, 455, 455, 487, 487, 583, 583, 592, 592, 597, 597, 616, 616, 646, 646, 654, 654, 980, 980, 997, 997, 1048, 1048, 1078, 1078, 1129, 1129, 1161, 1161, 1188, 1188, 1219, 1219], "q = (1/2, 0, 0)": [44, 49, 65, 73, 79, 88, 91, 97, 103, 107, 109, 122, 122, 124, 126, 128, 137, 138, 141, 146, 162, 162, 164, 168, 172, 173, 176, 177, 190, 190, 194, 194, 194, 200, 203, 206, 207, 210, 210, 216, 217, 218, 219, 228, 235, 238, 255, 263, 423, 428, 434, 442, 468, 471, 477, 478, 583, 588, 590, 592, 595, 600, 613, 617, 646, 648, 653, 656, 983, 984, 987, 988, 1036, 1047, 1054, 1078, 1133, 1136, 1144, 1161, 1198, 1198, 1203, 1289], "q = (0, 1/2, 0)": [46, 46, 58, 58, 81, 81, 96, 96, 99, 99, 109, 109, 110, 110, 127, 127, 134, 134, 146, 146, 153, 153, 158, 158, 167, 167, 172, 172, 189, 189, 192, 192, 195, 195, 206, 206, 216, 216, 221, 221, 223, 223, 232, 232, 249, 249, 273, 273, 419, 419, 443, 443, 455, 455, 488, 488, 582, 582, 593, 593, 595, 595, 616, 616, 650, 650, 656, 656, 979, 979, 988, 988, 1042, 1042, 1066, 1066, 1127, 1127, 1162, 1162, 1200, 1200, 1230, 1230], "q = (1/2, 0, 1/2)": [49, 49, 68, 68, 87, 87, 97, 97, 105, 105, 108, 108, 118, 118, 132, 132, 136, 136, 141, 141, 151, 151, 168, 168, 174, 174, 178, 178, 184, 184, 193, 193, 201, 201, 207, 207, 208, 208, 213, 213, 219, 219, 225, 225, 247, 247, 254, 254, 425, 425, 439, 439, 467, 467, 479, 479, 586, 586, 591, 591, 596, 596, 615, 615, 645, 645, 655, 655, 981, 981, 990, 990, 1044, 1044, 1066, 1066, 1133, 1133, 1159, 1159, 1188, 1188, 1244, 1244], "q = (0, 1/2, 1/2)": [59, 59, 68, 68, 77, 77, 78, 78, 92, 92, 105, 105, 114, 114, 126, 126, 145, 145, 148, 148, 163, 163, 166, 166, 171, 171, 185, 185, 188, 188, 193, 193, 195, 195, 201, 201, 215, 215, 220, 220, 225, 225, 229, 229, 248, 248, 249, 249, 419, 419, 442, 442, 456, 456, 488, 488, 583, 583, 591, 591, 596, 596, 615, 615, 649, 649, 654, 654, 981, 981, 991, 991, 1049, 1049, 1061, 1061, 1131, 1131, 1156, 1156, 1202, 1202, 1227, 1227], "q = (1/2, 1/2, 1/2)": [61, 61, 77, 77, 79, 79, 91, 91, 103, 103, 108, 108, 114, 114, 127, 127, 143, 143, 153, 153, 156, 156, 167, 167, 177, 177, 181, 181, 185, 185, 194, 194, 198, 198, 200, 200, 210, 210, 211, 211, 218, 218, 219, 219, 245, 245, 257, 257, 425, 425, 438, 438, 469, 469, 477, 477, 587, 587, 590, 590, 596, 596, 615, 615, 646, 646, 656, 656, 984, 984, 986, 986, 1044, 1044, 1061, 1061, 1132, 1132, 1158, 1158, 1210, 1210, 1228, 1228], "q = (1/2, 1/2, 0)": [64, 64, 69, 69, 83, 83, 94, 94, 101, 101, 113, 113, 114, 114, 132, 132, 142, 142, 148, 148, 161, 161, 172, 172, 179, 179, 182, 182, 186, 186, 191, 191, 195, 195, 204, 204, 208, 208, 210, 210, 216, 216, 222, 222, 235, 235, 258, 258, 425, 425, 438, 438, 468, 468, 479, 479, 585, 585, 593, 593, 594, 594, 616, 616, 646, 646, 656, 656, 983, 983, 987, 987, 1040, 1040, 1066, 1066, 1130, 1130, 1160, 1160, 1191, 1191, 1250, 1250]}, "dispersion_cm-1": {"(ζ, 0, 0)": {"ζ = 0": [0, 0, 0, 58, 66, 82, 89, 91, 94, 105, 110, 118, 123, 126, 127, 127, 128, 128, 134, 144, 147, 150, 154, 162, 167, 174, 176, 177, 178, 192, 194, 197, 198, 199, 208, 209, 214, 217, 218, 219, 227, 229, 233, 240, 245, 247, 255, 287, 417, 421, 438, 448, 452, 458, 481, 493, 583, 583, 589, 594, 595, 599, 614, 617, 644, 650, 654, 658, 980, 980, 985, 992, 1042, 1043, 1057, 1078, 1127, 1129, 1151, 1184, 1187, 1188, 1209, 1286], "ζ = 1/4*": [29, 33, 56, 58, 80, 86, 91, 91, 102, 109, 112, 114, 121, 123, 123, 128, 131, 135, 141, 144, 148, 153, 157, 166, 169, 175, 177, 183, 183, 188, 192, 194, 198, 200, 205, 205, 210, 211, 216, 219, 225, 225, 231, 232, 236, 242, 260, 276, 420, 424, 436, 445, 458, 464, 480, 487, 583, 584, 589, 594, 596, 599, 614, 618, 645, 648, 655, 656, 981, 982, 985, 991, 1038, 1046, 1056, 1079, 1130, 1132, 1147, 1170, 1190, 1196, 1209, 1288], "ζ = 1/2": [44, 49, 65, 73, 79, 88, 91, 97, 103, 107, 109, 122, 122, 124, 126, 128, 137, 138, 141, 146, 162, 162, 164, 168, 172, 173, 176, 177, 190, 190, 194, 194, 194, 200, 203, 206, 207, 210, 210, 216, 217, 218, 219, 228, 235, 238, 255, 263, 423, 428, 434, 442, 468, 471, 477, 478, 583, 588, 590, 592, 595, 600, 613, 617, 646, 648, 653, 656, 983, 984, 987, 988, 1036, 1047, 1054, 1078, 1133, 1136, 1144, 1161, 1198, 1198, 1203, 1289]}, "(0, ζ, 0)": {"ζ = 0": [0, 0, 0, 66, 66, 82, 89, 90, 91, 105, 110, 116, 125, 126, 126, 127, 128, 129, 134, 147, 150, 154, 157, 162, 167, 174, 177, 178, 186, 192, 194, 197, 198, 199, 205, 209, 209, 218, 219, 225, 227, 229, 233, 233, 245, 247, 255, 281, 417, 421, 438, 448, 452, 458, 484, 493, 581, 583, 589, 595, 595, 595, 614, 617, 648, 650, 654, 658, 980, 980, 981, 992, 1041, 1042, 1057, 1079, 1127, 1129, 1150, 1172, 1188, 1209, 1224, 1235], "ζ = 1/4*": [26, 30, 51, 58, 75, 83, 87, 89, 94, 100, 111, 117, 118, 123, 125, 128, 130, 132, 139, 148, 149, 152, 158, 164, 166, 169, 178, 180, 183, 186, 192, 194, 198, 200, 203, 210, 212, 218, 219, 223, 224, 228, 231, 234, 247, 248, 263, 279, 418, 420, 440, 447, 453, 457, 485, 491, 581, 582, 590, 594, 595, 595, 615, 617, 649, 650, 655, 657, 979, 980, 984, 991, 1042, 1042, 1059, 1075, 1127, 1128, 1154, 1169, 1192, 1207, 1226, 1234], "ζ = 1/2": [46, 46, 58, 58, 81, 81, 96, 96, 99, 99, 109, 109, 110, 110, 127, 127, 134, 134, 146, 146, 153, 153, 158, 158, 167, 167, 172, 172, 189, 189, 192, 192, 195, 195, 206, 206, 216, 216, 221, 221, 223, 223, 232, 232, 249, 249, 273, 273, 419, 419, 443, 443, 455, 455, 488, 488, 582, 582, 593, 593, 595, 595, 616, 616, 650, 650, 656, 656, 979, 979, 988, 988, 1042, 1042, 1066, 1066, 1127, 1127, 1162, 1162, 1200, 1200, 1230, 1230]}, "(0, 0, ζ)": {"ζ = 0": [0, 0, 0, 58, 66, 82, 89, 91, 105, 110, 113, 116, 123, 126, 127, 127, 128, 128, 134, 144, 147, 154, 162, 163, 174, 176, 177, 178, 189, 192, 194, 197, 198, 199, 209, 209, 214, 218, 219, 225, 227, 229, 233, 240, 244, 245, 247, 261, 417, 421, 439, 448, 452, 458, 481, 493, 583, 583, 589, 594, 595, 600, 614, 617, 644, 649, 650, 658, 980, 980, 992, 1000, 1042, 1057, 1077, 1078, 1127, 1129, 1151, 1170, 1187, 1188, 1209, 1228], "ζ = 1/4*": [27, 28, 46, 57, 66, 74, 80, 95, 106, 113, 114, 116, 118, 120, 128, 128, 129, 133, 143, 146, 150, 151, 166, 166, 173, 177, 177, 179, 185, 185, 195, 196, 198, 199, 206, 208, 213, 217, 219, 220, 230, 231, 236, 241, 243, 246, 246, 258, 418, 420, 440, 447, 453, 457, 483, 491, 583, 583, 590, 593, 596, 599, 615, 616, 645, 648, 652, 656, 980, 981, 994, 999, 1043, 1054, 1077, 1078, 1128, 1129, 1154, 1168, 1187, 1188, 1212, 1225], "ζ = 1/2": [44, 44, 55, 55, 69, 69, 88, 88, 104, 104, 118, 118, 121, 121, 125, 125, 134, 134, 146, 146, 158, 158, 168, 168, 171, 171, 179, 179, 186, 186, 191, 191, 199, 199, 206, 206, 211, 211, 219, 219, 232, 232, 241, 241, 242, 242, 250, 250, 419, 419, 443, 443, 455, 455, 487, 487, 583, 583, 592, 592, 597, 597, 616, 616, 646, 646, 654, 654, 980, 980, 997, 997, 1048, 1048, 1078, 1078, 1129, 1129, 1161, 1161, 1188, 1188, 1219, 1219]}}, "density_of_states": {"bin_width_cm-1": 100, "percent_of_modes": [10, 30, 17, 0, 10, 7, 7, 0, 0, 5, 5, 6, 3]}, "mean_frequency_cm-1": 432, "mean_frequency_by_element_cm-1": {"Pr": 125, "S": 691, "Cl": 183, "O": 507}, "debye_temperature_of_the_mean_frequency_K": 829, "widest_gap_cm-1": 321, "branch_groups": [{"branches": 48, "range_cm-1": [0, 287], "kinetic_energy_percent": {"O": 42, "Cl": 25, "Pr": 25}}, {"branches": 8, "range_cm-1": [417, 493], "kinetic_energy_percent": {"O": 99}}, {"branches": 6, "range_cm-1": [581, 601], "kinetic_energy_percent": {"O": 75, "S": 25}}, {"branches": 2, "range_cm-1": [613, 618], "kinetic_energy_percent": {"O": 77, "S": 23}}, {"branches": 4, "range_cm-1": [644, 658], "kinetic_energy_percent": {"O": 78, "S": 22}}, {"branches": 4, "range_cm-1": [979, 1000], "kinetic_energy_percent": {"O": 82, "S": 18}}, {"branches": 4, "range_cm-1": [1036, 1100], "kinetic_energy_percent": {"O": 71, "S": 29}}, {"branches": 2, "range_cm-1": [1127, 1136], "kinetic_energy_percent": {"O": 60, "S": 40}}, {"branches": 6, "range_cm-1": [1143, 1289], "kinetic_energy_percent": {"O": 58, "S": 42}}], "zero_point_energy_meV_per_atom": 80.4, "vibrational_free_energy_meV_per_atom": {"50 K": 80, "100 K": 78, "200 K": 67, "298 K": 48, "600 K": -42, "1000 K": -214}, "vibrational_entropy_J_per_K_mol_atoms": {"50 K": 1.9, "100 K": 6.5, "200 K": 14.9, "298 K": 21.3, "600 K": 35.2, "1000 K": 47.0}, "isochoric_heat_capacity_J_per_K_mol_atoms": {"50 K": 4.0, "100 K": 9.4, "200 K": 14.7, "298 K": 17.6, "600 K": 21.9, "1000 K": 23.7}, "isochoric_specific_heat_at_298_K_J_per_g_K": 0.452, "mean_on_site_force_constant_N_per_m": {"Pr": 169, "S": 1239, "Cl": 74, "O": 364}, "rms_displacement_along_one_axis_at_298_K_Å": {"Pr": 0.085, "S": 0.079, "Cl": 0.1, "O": 0.113}, "rms_displacement_along_one_axis_at_0_K_Å": {"Pr": 0.035, "S": 0.041, "Cl": 0.054, "O": 0.063}, "rms_displacement_by_axis_at_298_K_Å": {"Pr": {"a": 0.077, "b": 0.078, "c": 0.095}, "S": {"a": 0.072, "b": 0.077, "c": 0.086}, "Cl": {"a": 0.098, "b": 0.102, "c": 0.1}, "O": {"a": 0.103, "b": 0.109, "c": 0.123}}}, "ground_state": {"method": "r²SCAN", "program": "our DFT code", "energy_above_hull_meV_per_atom": 0, "magnetic_order_without_4f_moments": "none"}, "notes_on_the_results": {"notes": ["The zone's boundary is listed only where a wave doubles the cell. The softest mode there has 53% of its kinetic energy on Pr and 30% on O. O moves furthest."]}, "run_times": {"this_property": ["Our DFT code, r²SCAN single point (28 atoms, 32 k-points): 29 s on 4 vCPUs (AMD EPYC).", "Our DFT code, r²SCAN single point, 190 runs: from 10 s (28 atoms, 32 k-points) to 34 s (56 atoms, 16 k-points) on 16 vCPUs, summing to 68 min.", "Our DFT code, r²SCAN DFPT permittivity and Born charges with their ground state (28 atoms, 24 k-points): 2.6 min on 16 vCPUs (AMD EPYC).", "phonopy, phonon spectrum and thermal properties from given force constants (28 atoms): 8 s on 4 vCPUs (AMD EPYC).", "phonopy, phonon density of states from given force constants (28 atoms): 3 s on 4 vCPUs (AMD EPYC).", "phonopy, phonon dispersion from given force constants (28 atoms): 2 s on 4 vCPUs (AMD EPYC).", "Together these used 19 vCPU-hours."]}}